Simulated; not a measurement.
{"formula": "InSiS3", "space_group": "C2/m", "property": "point defect", "of": {"defect": "Br on S's site", "site": ["S", "4i", 0.4303, 0, 0.7359]}, "method": {"name": "r²SCAN+rVV10 supercell at one k-point, searched from several starting structures in PBEsol, corrected for its size, and set against HSE06's band edges", "program": "VASP 6.6.1, with our DFT code for the band edges and the permittivity, and pydefect 0.10.1 for the correction"}, "notes": ["Only the nearest neighbours are listed, so longer bonds may be left out.", "The remaining notes are on the crystal's structure and ground state.", "The gap in r²SCAN+rVV10 is typically 20 to 30% too narrow, by our tests."], "caution": "Some of these results are doubtful; see the notes after them.", "structure": {"cell": {"a": 11.987, "b": 3.532, "c": 10.344, "beta": 91.49}, "sites": [["In", "4i", 0.0937, 0, 0.082], ["Si", "4i", 0.3942, 0, 0.2956], ["S", "4i", 0.1464, 0, 0.5897], ["S", "4i", 0.3091, 0, 0.1141], ["S", "4i", 0.4303, 0, 0.7359]], "relaxed_in": "r²SCAN+rVV10", "starting_structure": "a calculated one from the Alexandria database"}, "values": {"host_band_gap_eV": 2.29, "stable_charges": [1, -1], "further_charges_may_be_stable": true, "transition_levels": [{"charges": "+1/-1", "above_valence_band_eV": 1.61, "below_conduction_band_eV": 0.68}], "formation_energy_with_fermi_level_at_valence_band_top_eV": {"+1": -0.5, "-1": 2.72}, "formation_energy_with_fermi_level_in_mid_gap_eV": 0.64, "growth_for_these_energies": {"favours_the_defect": "most", "chemical_potentials_from_elements_at_0_K_eV": {"Br": -1.25, "S": -1.13}, "in_equilibrium_with": ["the phases into which the crystal would decompose, in its place", "elemental Si", "solid InS from the Materials Project", "solid SiS₂ from the Materials Project", "solid InBr₃ from the Materials Project"]}}, "ground_state": {"method": "r²SCAN+rVV10", "program": "our DFT code", "energy_above_hull_meV_per_atom": 61, "magnetic_order": "none"}, "notes_on_the_results": {"notes": ["Charges from +1 to −1 were calculated, in a supercell of 50 atoms whose images lie 10.3 Å apart. There, at one mean-value k-point, away from Γ, VASP relaxed twelve defect structures with PBEsol, and then, with r²SCAN+rVV10, the best at each charge that the defect held. A relaxation stops, often at its first step in the second functional, once it is predicted to gain under 4 meV more in the first or 8 meV in the second, and that gain is counted. One that runs out of steps may have up to 50 meV left. The size correction (after Kumagai and Oba) uses a static permittivity of 7.3 to 14.6 by axis. Of three sites it is on the one that is lowest at a charge of +1, by 0.05 and 0.19 eV in PBEsol. Its other charges were started only there, and on another site its levels may differ.", "Aligned by the mean electrostatic potential, HSE06's valence-band top lies 0.25 eV below r²SCAN+rVV10's, and its conduction-band bottom 0.20 eV above r²SCAN+rVV10's, whose gap is 1.84 eV with the supercell's settings. Unless it is said below, a deep level stays put while those edges move, so its depth changes by that edge's shift.", "The level (+1/−1) is where those two charges cross, but the charge 0 may be stable between them, since the search for a trapped electron found only one that has at most a quarter of its orbital on any one atom, and whose depth this method can't give. The charge of −1 may not be stable at all, since the state at a charge of 0 may lie lower.", "At a charge of +1, it has 1 Si at 2.32 Å, where S had 1 Si at 2.14 Å and 2 In at 2.60 Å (of which 2 In are now 3.02 Å away). At a charge of −1, it has 1 Si at 2.27 Å, where S had 1 Si at 2.14 Å and 2 In at 2.60 Å (of which 2 In are now 3.20 to 3.23 Å away), and lies 0.9 Å off the site.", "These energies put the crystal 60 meV per atom above its competing phases of other formulas, so it is taken as level with them, which narrows the chemical potentials' range or fixes them.", "These further numbers aren't settled. A state at a charge of 0 isn't counted, since a carrier might trap itself more deeply. If it is counted, then by r²SCAN+rVV10's own states, at +1, 0 and −1, the metastable (+1/0) lies 0.48 eV below the conduction-band bottom. At a charge of 0 the search for a trapped electron found one that is bound by 0.55 eV, but only 14% of it lies on its leading atom. The distortion that traps the electron costs 0.77 eV, so that its light would peak at 0.97 eV.", "Br₂ is taken as no richer than at 1000 K and 1 bar, and all else is at 0 K. With the Fermi level less than 0.50 eV above the valence-band top its energy is below zero, so it would form until it had pushed the Fermi level back. No growth is in equilibrium with so unstable a crystal. Its own atoms' chemical potentials are on average 0.06 eV higher than those that are used, and one element's may be many times that, which would shift the formation energies, but not the levels.", "The remaining notes are on the crystal's structure and ground state.", "The crystal lies 61 meV per atom above another structure of this formula, one built by analogy with a form of InSiTe₃, in space group P-31m."], "on_the_method": {"known_error": "Twenty donors' levels were 0.15 eV from measured ones on average, but the seven deeper than 0.1 eV were 0.4 off and the worst 1.4; formation energies were 0.5 eV off for Schottky and Frenkel pairs, nearly all in halides, and a like calculation of neutral oxygen vacancies was 0.8 eV off."}}, "run_times": {"this_property": ["Our DFT code, r²SCAN single point, 2 runs (10 atoms): 8 s (60 k-points) and 14 s (192 k-points) on 4 vCPUs (AMD EPYC).", "Our DFT code, r²SCAN single point with band energies (10 atoms, 60 k-points, bands at 105 k-points): 8 s on 16 vCPUs (AMD EPYC).", "Our DFT code, r²SCAN single point with band energies, 2 runs (10 atoms, 60 k-points): 9 s (bands at 44 k-points) and 11 s (bands at 33 k-points) on 4 vCPUs (AMD EPYC).", "Our DFT code, HSE06 single point with band energies (10 atoms, 60 k-points, bands at 6 k-points): 86 s on 16 vCPUs (AMD EPYC).", "Our DFT code, r²SCAN single point with band energies (10 atoms, 96 k-points, bands at 4 k-points): 14 s on 4 vCPUs (Intel Xeon).", "Our DFT code, r²SCAN DFPT Γ-point phonons, permittivity and Born charges with their ground state (10 atoms, 80 k-points, further k-points of its own for the field's response): 22 s on 16 vCPUs (AMD EPYC).", "pydefect, finite-size charge corrections, 26 runs: 2 to 3 s each on 4 vCPUs, summing to 61 s.", "Its runs, timed or not, include those on the perfect crystal, and any on an element, but not those behind its hull of competing phases."]}}